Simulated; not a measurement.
{"formula": "LiNpF5", "space_group": "C2/c", "property": "band gap", "method": {"name": "HSE06, without phonons or spin–orbit coupling", "program": "dft", "known_error": "We have no test on such magnets, and in our tests on four magnetic dioxides of actinides HSE06 missed the measured gap by 0.3 eV on average."}, "notes": ["Spin–orbit coupling, which is left out, splits a partly filled f shell, and may change this gap markedly.", "Coordinates of k are in the reciprocal axes of the conventional cell.", "The remaining notes are on the crystal's structure and ground state.", "A partly filled 5f shell has several states in r²SCAN, and a calculation can end in one that is up to 0.1 eV per atom above the lowest, with another gap and another ranking of the magnetic orders.", "The ground state's moments on neptunium are the spins alone, without the orbital moments that spin–orbit coupling brings. The real moments on neptunium, and their order, may be quite different, or they may vanish.", "r²SCAN puts the filled 5f levels of neptunium too high and the empty ones too low, so the real gap may be much wider than r²SCAN's, as it was by 1.5 to 2 eV in our tests of three dioxides.", "r²SCAN can choose the wrong magnetic order, or give one to a crystal that really has none."], "values": {"band_gap_eV": 4.15, "gap_type": "direct", "valence_top_at": "zone-boundary point k = (0.5, 0.5, −0.5)", "conduction_bottom_at": "zone-boundary point k = (0.5, 0.5, −0.5)", "least_direct_gap_eV": 4.15, "band_gap_with_spin_orbit_eV": null}, "structure": {"cell": {"a": 8.798, "b": 7.229, "c": 8.527, "beta": 119.71}, "sites": [["Li", "4e", 0, 0.1835, 0.25], ["Np", "4c", 0.25, 0.25, 0], ["F", "4e", 0, 0.6648, 0.25], ["F", "8f", 0.1279, 0.2978, 0.1593], ["F", "8f", 0.1484, 0.0246, 0.438]], "relaxed_in": "r²SCAN", "starting_structure": "a calculated one from the Alexandria database"}, "ground_state": {"method": "r²SCAN", "program": "dft", "energy_above_hull_meV_per_atom": 88, "band_gap_eV": 1.97, "band_gap_with_spin_orbit_eV": 1.82, "magnetic_order": "antiferromagnetic"}, "notes_on_the_results": {"notes": ["The valence bands are as high at the zone-boundary point k = (0, 0, 0.5), to within 0.01 eV.", "HSE06 with spin–orbit coupling isn't set up here for magnets. The change that the coupling makes in r²SCAN would leave a gap of 3.99 eV, but what it does to this partly filled shell there needn't hold in HSE06.", "The remaining notes are on the crystal's structure and ground state.", "The crystal lies 88 meV per atom above another structure of this formula, one from OQMD in space group I4_1/a."]}, "run_times": {"this_property": ["HSE06 single point with band energies, 2 runs (14 atoms, 32 k-points, spin-polarised): 4.2 min (bands at 5 k-points) and 7.4 min (bands at 3 k-points) on 16 vCPUs (Intel Xeon).", "PBEsol+U single point, 2 runs (14 atoms, 12 k-points, spin-polarised): 9 s to 2.1 min each on 4 vCPUs (Intel Xeon).", "PBEsol+U search for the lowest filling of the orbitals (14 atoms, 12 k-points, spin-polarised, light settings): 2.5 min on 4 vCPUs (Intel Xeon).", "Together these used 3.4 vCPU-hours."]}}